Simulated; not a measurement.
{"formula": "VNi15Al4", "space_group": "P4/mmm", "property": "plasma frequency and Fermi velocity", "method": {"name": "r²SCAN", "program": "The DFT code and BoltzTraP2 26.3.1", "known_error": "In our tests on 28 metals, its plasma frequencies missed the measured ones by 13% in the median and were mostly too high, most of all in the magnets Fe and FeSn, at 1.7 and 2.6 times the measured."}, "notes": ["BoltzTraP2 interpolated the bands from 112 irreducible k-points. The sums over the Fermi surface are at 300 K, without spin–orbit coupling. The plasma frequency is Drude's, unscreened. All electrons are taken to have one mean free path λ, which isn't calculated. Correlations that make electrons heavier are left out.", "These are the figures of the magnetic order that is given, and can change much with that order.", "The remaining notes are on the crystal's structure and ground state.", "r²SCAN can give a metal moments that are too large, or that the real one lacks, and can choose the wrong order."], "caution": "The crystal's structure or ground state is in some doubt; see the notes after the results.", "structure": {"cell": {"a": 3.526, "c": 17.57}, "sites": [["V", "1a", 0, 0, 0], ["Ni", "1c", 0.5, 0.5, 0], ["Ni", "2e", 0, 0.5, 0.5], ["Ni", "2h", 0.5, 0.5, 0.1988], ["Ni", "2h", 0.5, 0.5, 0.3994], ["Ni", "4i", 0, 0.5, 0.0976], ["Ni", "4i", 0, 0.5, 0.2996], ["Al", "2g", 0, 0, 0.2006], ["Al", "2g", 0, 0, 0.3998]], "relaxed_in": "r²SCAN", "starting_structure": "a calculated one from the Materials Project"}, "values": {"plasma_frequency_eV": 2.44, "rms_fermi_velocity_1e5_m_per_s": 2.3, "resistivity_times_mean_free_path_1e-16_ohm_m2": 23.0, "lowest_plasma_frequency_eV": 1.66, "highest_plasma_frequency_eV": 2.75, "resistivity_times_mean_free_path_along_best_axis_1e-16_ohm_m2": 18.0, "resistivity_times_mean_free_path_along_worst_axis_1e-16_ohm_m2": 50.9, "spin_polarisation_of_current_percent": 22}, "ground_state": {"method": "r²SCAN", "program": "dft", "energy_above_hull_meV_per_atom": 0, "magnetic_order": "ferromagnetic", "kind_of_order_is_decided_in_this_method": false}, "notes_on_the_results": {"notes": ["The plasma frequency is 2.75 eV in the ab plane and 1.66 along c, with a root mean square of 2.44.", "The resistivity times λ is 18.0 × 10⁻¹⁶ Ω m² in the ab plane and 50.9 along c, with a harmonic mean of 23.0.", "The mean plasma frequency is 1.91 eV for the majority spin and 1.52 eV for the minority spin, which add in squares. In these sums the two spins have 0.09 and 0.38 states per eV and atom, with root-mean-square velocities of 4.18 and 1.59 × 10⁵ m/s. With one relaxation time, the current's spin polarisation is 22%, in favour of the majority spin.", "The remaining notes are on the crystal's structure and ground state.", "The magnetic order is undecided, since the lowest states are too close to rank with confidence."]}, "run_times": {"this_property": ["r²SCAN single point with band energies, 4 runs (20 atoms, 968 k-points, spin-polarised): from 2.4 min (bands at 56 k-points) to 5.3 min (bands at 160 k-points) on 4 vCPUs (Intel Xeon 6975P-C), summing to 16 min.", "BoltzTraP2, band interpolation and Boltzmann transport, 2 runs (20 atoms, 34 bands): 6 s (56 irreducible k-points) and 7 s (112 irreducible k-points) on 4 vCPUs (Intel Xeon).", "Together these used 66 vCPU-minutes."]}}